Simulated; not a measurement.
{"material": "In(101) on In₂O₃(110) (bixbyite structure)", "family": "metal films on oxides and halides", "design": {"metal": "In(101)", "substrate": "In2O3(110)"}, "interface": "In(101) on In₂O₃(110) (bixbyite structure)", "metal_structure": "body-centred tetragonal", "model": "A clean film on a clean face, at 0 K. It is strained to a common cell with at least six of its atoms to a layer, and never to a smaller one or a multiple of that, even where the two lattices match, so it usually meets the face at many different sites. The work of adhesion is the work to part them, or twice the metal's surface energy if that is less. The contact angle follows from it by the Young–Dupré equation.", "method": "r²SCAN+rVV10 with PAW at 450 eV, in the DFT code. The learned potential PET-MAD searched for the face's reconstruction and the film's placing, and DFT relaxed the lowest that it found, with the ceramic's lower half held and the film's outer layers rigid. There is no dipole correction. Each material's crystal and surface energy, and an insulator's band edges, were calculated once beforehand, and aren't among this design's timed runs.", "check_against_measurements": {"summary": "The work of adhesion was compared with published wetting, mostly read at second hand (Harding 1970, Ogino 1973, Li 1992, Gladkikh 2015, and others). Nearly all is of liquid drops, whose works were divided by 0.78, the median ratio of the liquids' measured tensions to the calculated surface energies. On 46 pairs, changes were 0.73 J/m² off, against 0.84 for predicting none, but changes of substrate alone were no better than predicting none, and Fe, Co and Ni on silica came out about 1 J/m² too low. So the least change is supported only for a change of metal. A single contact angle, fitted to all pairs, does better, at 0.60. Pairs that reacted in the laboratory were left out, though some are allowed here, such as Ti on MgO. The angle was not scored, and the height and the barrier are unchecked. Three pairs that were found later, on Y₂O₃ and BaTiO₃, were missed by 0.4 to 0.6 J/m², and leave those figures nearly as they are. Only 16 of the listed crystals were compared, so the rest are unchecked, as are films of Sb, Bi and compounds.", "properties": {"work of adhesion": {"bar": "missed, with an error in a change of 0.73 J/m² where at most 0.45 was allowed, and 73% of signs right where 80% were needed", "least_change_taken_as_resolved": "0.8 J/m²"}}, "failed": {"a work of adhesion's change between two substrates": "an error in a change of 0.68 J/m², against a bar of 0.45 and 0.60 for predicting no change"}}, "warnings": ["A barrier below about 1 eV may be no barrier at all, since r²SCAN's Fermi level stops near its own conduction edge, which lies up to 0.8 eV below HSE06's."], "caution": "Some of these results are doubtful; see the notes after them.", "work_of_adhesion_J_per_m2": 1.03, "work_to_part_J_per_m2": 1.26, "work_to_part_before_sides_relax_J_per_m2": 1.92, "work_to_part_by_PET_MAD_J_per_m2": 1.09, "given_back_as_sides_relax_J_per_m2": {"film": 0.31, "ceramic": 0.35}, "contact_angle_degrees": 0, "metal_surface_energy_J_per_m2": 0.52, "ceramic_surface_energy_mean_of_both_faces_J_per_m2": 1.53, "first_layer_above_highest_ceramic_atom_angstrom": 2.19, "first_layer_to_nearest_ceramic_atom": {"In–O": {"least_angstrom": 2.19, "mean_angstrom": 2.92, "film_atoms": 15, "film_atoms_near_the_least": 8, "near_means_within_angstrom": 0.35}, "In–In": {"least_angstrom": 2.9, "mean_angstrom": 3.2, "film_atoms": 15, "film_atoms_near_the_least": 7, "near_means_within_angstrom": 0.35}}, "in_the_top_angstrom_of_a_cell_of_the_bare_face": "6 O and 4 In", "area_angstrom2": 145.1, "film_principal_strains": [0.0247, -0.0063], "angle_as_laid_between_film_shortest_in_plane_bond_and_face_shortest_repeat_degrees": 19.5, "k_mesh": [3, 2, 1], "electron_barrier_with_HSE06_edges_eV": -0.23, "ceramic_HSE06_gap_on_its_mesh_eV": 2.65, "barrier_range_over_the_middle_atoms_eV": 0.42, "barrier_definition": "The bulk's HSE06 conduction edge, lined up on the electrostatic potential at the slab's middle atoms, less the slab's r²SCAN+rVV10 Fermi level. The range is the span of those atoms' line-ups. That span is between single sites of a thin, relaxed slab, and isn't the mean's error. In 173 test designs the innermost atoms alone moved the mean by at most about 0.25 eV.", "bulk_HSE06_and_r2SCAN_edges_seconds_on_16_CPUs": 905, "structure_relaxed_by_PET_MAD": {"cell_angstrom": [[8.772, 0.0, 0.0], [2.924, 16.54, 0.0], [0.0, 0.0, 34.597]], "elements": ["O", "O", "O", "O", "In", "In", "O", "O", "In", "In", "In", "In", "O", "O", "In", "In", "O", "O", "O", "O", "In", "In", "O", "O", "O", "O", "O", "O", "In", "In", "In", "In", "O", "O", "O", "O", "O", "O", "In", "In", "O", "O", "O", "O", "In", "In", "O", "O", "In", "In", "In", "In", "O", "O", "In", "In", "O", "O", "O", "O", "In", "In", "O", "O", "O", "O", "O", "O", "In", "In", "In", "In", "O", "O", "O", "O", "O", "O", "In", "In", "O", "O", "O", "O", "In", "In", "O", "O", "In", "In", "In", "In", "O", "O", "In", "In", "O", "O", "O", "O", "In", "In", "O", "O", "O", "O", "O", "O", "In", "In", "In", "In", "O", "O", "O", "O", "O", "O", "In", "In", "O", "O", "O", "O", "In", "In", "O", "O", "In", "In", "In", "In", "O", "O", "In", "In", "O", "O", "O", "O", "In", "In", "O", "O", "O", "O", "O", "O", "In", "In", "In", "In", "O", "O", "O", "O", "O", "O", "In", "In", "In", "In", "In", "In", "In", "In", "In", "In", "In", "In", "In", "In", "In", "In", "In", "In", "In", "In", "In", "In", "In", "In", "In", "In", "In", "In", "In", "In", "In", "In", "In", "In", "In", "In", "In", "In", "In", "In", "In", "In", "In", "In", "In", "In", "In", "In", "In", "In", "In", "In", "In", "In", "In", "In", "In", "In", "In", "In", "In", "In"], "positions_angstrom": [[6.474, 0.1, 5.5], [3.55, 8.37, 5.5], [3.742, 2.054, 5.558], [9.59, 10.324, 5.558], [1.669, 1.827, 5.794], [7.517, 10.097, 5.794], [6.102, 5.756, 5.714], [3.178, 14.026, 5.714], [7.3, 16.518, 5.914], [10.224, 8.248, 5.914], [7.316, 4.133, 5.922], [4.392, 12.403, 5.922], [8.435, 2.392, 5.707], [5.511, 10.662, 5.707], [4.131, 6.4, 6.093], [9.979, 14.67, 6.093], [2.006, 6.178, 6.046], [7.853, 14.448, 6.046], [8.055, 8.102, 6.023], [5.131, 16.372, 6.023], [7.132, 1.166, 7.237], [4.208, 9.436, 7.237], [8.353, 5.175, 7.426], [5.429, 13.445, 7.426], [1.941, 2.932, 7.524], [7.789, 11.202, 7.524], [6.291, 3.176, 7.482], [3.367, 11.446, 7.482], [4.176, 2.817, 7.577], [10.024, 11.087, 7.577], [7.106, 6.943, 7.495], [4.182, 15.213, 7.495], [3.883, 4.915, 7.729], [9.731, 13.185, 7.729], [5.008, 0.78, 7.808], [2.084, 9.05, 7.808], [5.048, 7.526, 7.733], [10.895, 15.795, 7.733], [1.675, 5.075, 7.827], [7.523, 13.345, 7.827], [4.986, 16.536, 9.02], [7.91, 8.266, 9.02], [8.08, 1.842, 9.082], [5.156, 10.112, 9.082], [7.514, 3.982, 9.168], [4.59, 12.252, 9.168], [2.256, 6.555, 9.336], [8.103, 14.825, 9.336], [1.457, 2.078, 9.428], [7.304, 10.348, 9.428], [4.402, 6.202, 9.388], [10.25, 14.472, 9.388], [6.542, 5.849, 9.417], [3.618, 14.119, 9.417], [4.179, 0.147, 9.639], [10.027, 8.417, 9.639], [3.604, 2.296, 9.661], [9.452, 10.566, 9.661], [0.834, 4.162, 9.713], [6.682, 12.432, 9.713], [7.118, 7.364, 10.9], [4.194, 15.634, 10.9], [3.786, 4.893, 11.02], [9.634, 13.163, 11.02], [6.711, 3.374, 11.035], [3.787, 11.644, 11.035], [4.91, 7.481, 11.066], [10.757, 15.751, 11.066], [7.508, 1.314, 11.177], [4.584, 9.584, 11.177], [1.66, 5.449, 11.177], [7.508, 13.719, 11.177], [5.421, 0.905, 11.279], [2.497, 9.175, 11.279], [0.954, 1.244, 11.336], [6.802, 9.514, 11.336], [9.199, 7.261, 11.34], [6.275, 15.531, 11.34], [4.584, 2.961, 11.419], [10.432, 11.231, 11.419], [9.473, 4.246, 12.684], [6.54, 12.525, 12.679], [6.804, 6.238, 12.72], [3.878, 14.516, 12.723], [4.585, 6.065, 12.709], [10.431, 14.34, 12.713], [3.36, 1.906, 12.949], [9.203, 10.176, 12.939], [7.316, 4.135, 12.963], [4.387, 12.411, 12.961], [4.392, -0.004, 12.962], [1.467, 8.263, 12.956], [2.5, 6.354, 13.066], [8.346, 14.631, 13.064], [1.269, 2.199, 13.21], [7.113, 10.475, 13.202], [7.826, 2.03, 13.259], [4.9, 10.31, 13.254], [5.168, 4.024, 13.322], [2.241, 12.299, 13.318], [1.273, 5.3, 14.534], [7.113, 13.578, 14.525], [5.418, 0.999, 14.658], [2.493, 9.265, 14.634], [4.887, 7.022, 14.63], [10.733, 15.294, 14.639], [9.203, 7.356, 14.682], [6.28, 15.64, 14.698], [7.114, 6.949, 14.744], [4.188, 15.23, 14.747], [4.201, 2.818, 14.767], [10.038, 11.089, 14.752], [0.957, 0.796, 14.913], [6.797, 9.055, 14.889], [7.914, 4.876, 14.949], [4.983, 13.161, 14.949], [2.09, 3.376, 14.97], [7.923, 11.651, 14.955], [7.509, 0.888, 15.008], [4.577, 9.157, 14.994], [5.003, 4.132, 16.28], [10.837, 12.405, 16.274], [2.215, 5.978, 16.366], [8.066, 14.256, 16.343], [1.636, 8.116, 16.321], [7.488, 16.398, 16.347], [8.073, 2.36, 16.566], [5.141, 10.636, 16.546], [4.383, 6.204, 16.556], [10.226, 14.466, 16.573], [1.472, 2.08, 16.58], [7.305, 10.323, 16.548], [3.626, 1.722, 16.706], [9.459, 9.981, 16.638], [7.123, 4.258, 16.803], [4.186, 12.535, 16.798], [6.534, 6.447, 16.84], [3.599, 14.734, 16.848], [3.741, 8.243, 16.936], [6.671, -0.039, 16.953], [4.2, 3.276, 18.122], [10.035, 11.492, 18.092], [0.91, 0.858, 18.314], [6.739, 9.103, 18.297], [9.62, 7.547, 18.295], [6.738, 15.778, 18.336], [2.039, 3.401, 18.241], [7.864, 11.631, 18.191], [1.692, 5.504, 18.423], [7.502, 13.707, 18.352], [7.476, 1.24, 18.374], [4.561, 9.528, 18.354], [8.327, 5.038, 18.438], [5.371, 13.309, 18.435], [3.943, 5.454, 18.568], [9.728, 13.66, 18.588], [6.265, 3.071, 18.572], [3.335, 11.381, 18.557], [7.499, 7.107, 18.581], [4.601, 15.405, 18.558], [7.642, 7.476, 21.54], [10.021, 8.905, 20.042], [7.346, 10.441, 20.009], [12.796, 8.73, 21.078], [13.219, 12.304, 20.249], [10.326, 13.865, 20.685], [16.059, 13.216, 21.46], [12.943, 15.493, 21.416], [10.038, 16.948, 21.117], [15.912, 16.469, 20.44], [13.04, 18.794, 20.039], [10.373, 20.572, 20.237], [15.687, 19.522, 21.36], [13.416, 22.391, 21.439], [13.668, 5.906, 20.485], [14.331, 8.242, 23.667], [8.62, 9.518, 23.659], [14.888, 11.49, 23.76], [11.878, 10.536, 23.356], [9.414, 12.486, 23.522], [15.204, 15.009, 23.709], [12.348, 13.599, 23.732], [9.676, 15.648, 23.798], [15.923, 17.959, 23.864], [12.491, 17.386, 23.67], [9.927, 19.269, 23.187], [16.387, 21.696, 23.675], [13.459, 20.249, 23.701], [10.929, 22.092, 23.787], [11.003, 7.489, 23.835], [15.075, 5.574, 26.398], [9.422, 6.677, 26.398], [15.66, 8.882, 26.398], [12.541, 7.78, 26.398], [10.007, 9.985, 26.398], [16.245, 12.19, 26.398], [13.126, 11.088, 26.398], [10.592, 13.293, 26.398], [16.83, 15.498, 26.398], [13.711, 14.396, 26.398], [11.177, 16.601, 26.398], [17.414, 18.806, 26.398], [14.296, 17.704, 26.398], [11.762, 19.909, 26.398], [14.88, 21.012, 26.398], [7.475, 7.223, 29.097], [10.594, 8.326, 29.097], [8.06, 10.531, 29.097], [13.713, 9.428, 29.097], [11.179, 11.634, 29.097], [8.644, 13.839, 29.097], [14.297, 12.736, 29.097], [11.763, 14.942, 29.097], [9.229, 17.147, 29.097], [14.882, 16.044, 29.097], [12.348, 18.25, 29.097], [9.814, 20.455, 29.097], [15.467, 19.352, 29.097], [12.933, 21.558, 29.097], [13.128, 6.12, 29.097]]}, "structure_relaxed_by_DFT": {"cell_angstrom": [[8.772, 0.0, 0.0], [2.924, 16.54, 0.0], [0.0, 0.0, 34.597]], "elements": ["O", "O", "O", "O", "In", "In", "O", "O", "In", "In", "In", "In", "O", "O", "In", "In", "O", "O", "O", "O", "In", "In", "O", "O", "O", "O", "O", "O", "In", "In", "In", "In", "O", "O", "O", "O", "O", "O", "In", "In", "O", "O", "O", "O", "In", "In", "O", "O", "In", "In", "In", "In", "O", "O", "In", "In", "O", "O", "O", "O", "In", "In", "O", "O", "O", "O", "O", "O", "In", "In", "In", "In", "O", "O", "O", "O", "O", "O", "In", "In", "O", "O", "O", "O", "In", "In", "O", "O", "In", "In", "In", "In", "O", "O", "In", "In", "O", "O", "O", "O", "In", "In", "O", "O", "O", "O", "O", "O", "In", "In", "In", "In", "O", "O", "O", "O", "O", "O", "In", "In", "O", "O", "O", "O", "In", "In", "O", "O", "In", "In", "In", "In", "O", "O", "In", "In", "O", "O", "O", "O", "In", "In", "O", "O", "O", "O", "O", "O", "In", "In", "In", "In", "O", "O", "O", "O", "O", "O", "In", "In", "In", "In", "In", "In", "In", "In", "In", "In", "In", "In", "In", "In", "In", "In", "In", "In", "In", "In", "In", "In", "In", "In", "In", "In", "In", "In", "In", "In", "In", "In", "In", "In", "In", "In", "In", "In", "In", "In", "In", "In", "In", "In", "In", "In", "In", "In", "In", "In", "In", "In", "In", "In", "In", "In", "In", "In", "In", "In", "In", "In"], "positions_angstrom": [[6.474, 0.1, 5.5], [3.55, 8.37, 5.5], [3.742, 2.054, 5.558], [9.59, 10.324, 5.558], [1.669, 1.827, 5.794], [7.517, 10.097, 5.794], [6.102, 5.756, 5.714], [3.178, 14.026, 5.714], [7.3, 16.518, 5.914], [10.224, 8.248, 5.914], [7.316, 4.133, 5.922], [4.392, 12.403, 5.922], [8.435, 2.392, 5.707], [5.511, 10.662, 5.707], [4.131, 6.4, 6.093], [9.979, 14.67, 6.093], [2.006, 6.178, 6.046], [7.853, 14.448, 6.046], [8.055, 8.102, 6.023], [5.131, 16.372, 6.023], [7.132, 1.166, 7.237], [4.208, 9.436, 7.237], [8.353, 5.175, 7.426], [5.429, 13.445, 7.426], [1.941, 2.932, 7.524], [7.789, 11.202, 7.524], [6.291, 3.176, 7.482], [3.367, 11.446, 7.482], [4.176, 2.817, 7.577], [10.024, 11.087, 7.577], [7.106, 6.943, 7.495], [4.182, 15.213, 7.495], [3.883, 4.915, 7.729], [9.731, 13.185, 7.729], [5.008, 0.78, 7.808], [2.084, 9.05, 7.808], [5.048, 7.526, 7.733], [10.895, 15.795, 7.733], [1.675, 5.075, 7.827], [7.523, 13.345, 7.827], [4.986, 16.536, 9.02], [7.91, 8.266, 9.02], [8.08, 1.842, 9.082], [5.156, 10.112, 9.082], [7.514, 3.982, 9.168], [4.59, 12.252, 9.168], [2.256, 6.555, 9.336], [8.103, 14.825, 9.336], [1.457, 2.078, 9.428], [7.304, 10.348, 9.428], [4.402, 6.202, 9.388], [10.25, 14.472, 9.388], [6.542, 5.849, 9.417], [3.618, 14.119, 9.417], [4.179, 0.147, 9.639], [10.027, 8.417, 9.639], [3.604, 2.296, 9.661], [9.452, 10.566, 9.661], [0.834, 4.162, 9.713], [6.682, 12.432, 9.713], [7.118, 7.364, 10.9], [4.194, 15.634, 10.9], [3.786, 4.893, 11.02], [9.634, 13.163, 11.02], [6.711, 3.374, 11.035], [3.787, 11.644, 11.035], [4.91, 7.481, 11.066], [10.757, 15.751, 11.066], [7.508, 1.314, 11.177], [4.584, 9.584, 11.177], [1.66, 5.449, 11.177], [7.508, 13.719, 11.177], [5.421, 0.905, 11.279], [2.497, 9.175, 11.279], [0.954, 1.244, 11.336], [6.802, 9.514, 11.336], [9.199, 7.261, 11.34], [6.275, 15.531, 11.34], [4.584, 2.961, 11.419], [10.432, 11.231, 11.419], [9.471, 4.244, 12.667], [6.538, 12.524, 12.663], [6.805, 6.235, 12.704], [3.88, 14.514, 12.71], [4.588, 6.062, 12.715], [10.434, 14.338, 12.719], [3.356, 1.907, 12.93], [9.2, 10.179, 12.92], [7.315, 4.131, 12.971], [4.387, 12.409, 12.97], [4.392, -0.003, 12.971], [1.467, 8.264, 12.962], [2.5, 6.351, 13.046], [8.346, 14.627, 13.046], [1.268, 2.198, 13.218], [7.112, 10.476, 13.208], [7.823, 2.025, 13.247], [4.898, 10.306, 13.241], [5.165, 4.017, 13.307], [2.238, 12.294, 13.305], [1.271, 5.299, 14.527], [7.111, 13.578, 14.52], [5.42, 0.996, 14.636], [2.496, 9.266, 14.613], [4.889, 7.028, 14.608], [10.738, 15.291, 14.623], [9.2, 7.354, 14.665], [6.278, 15.635, 14.687], [7.114, 6.949, 14.744], [4.188, 15.226, 14.752], [4.199, 2.813, 14.764], [10.037, 11.086, 14.747], [0.959, 0.79, 14.893], [6.798, 9.054, 14.869], [7.915, 4.876, 14.934], [4.983, 13.157, 14.939], [2.084, 3.374, 14.95], [7.918, 11.65, 14.936], [7.51, 0.888, 15.01], [4.578, 9.162, 14.996], [4.997, 4.141, 16.245], [10.834, 12.403, 16.248], [2.219, 5.984, 16.33], [8.07, 14.252, 16.317], [1.64, 8.116, 16.312], [7.493, 16.395, 16.347], [8.076, 2.361, 16.542], [5.143, 10.641, 16.526], [4.387, 6.21, 16.541], [10.232, 14.464, 16.568], [1.475, 2.074, 16.573], [7.307, 10.321, 16.543], [3.633, 1.723, 16.671], [9.459, 9.98, 16.603], [7.12, 4.256, 16.796], [4.184, 12.532, 16.801], [6.538, 6.446, 16.823], [3.607, 14.721, 16.84], [3.749, 8.253, 16.912], [6.68, -0.036, 16.924], [4.2, 3.284, 18.094], [10.031, 11.491, 18.071], [0.926, 0.846, 18.28], [6.749, 9.091, 18.254], [9.631, 7.547, 18.269], [6.745, 15.764, 18.314], [2.045, 3.4, 18.218], [7.871, 11.623, 18.187], [1.69, 5.502, 18.391], [7.505, 13.703, 18.327], [7.483, 1.237, 18.366], [4.571, 9.529, 18.349], [8.332, 5.035, 18.416], [5.383, 13.287, 18.44], [3.932, 5.462, 18.531], [9.726, 13.662, 18.561], [6.261, 3.088, 18.53], [3.319, 11.376, 18.532], [7.509, 7.103, 18.575], [4.608, 15.39, 18.565], [7.624, 7.417, 21.519], [10.035, 8.891, 20.046], [7.324, 10.419, 20.013], [12.844, 8.721, 21.095], [13.206, 12.276, 20.264], [10.36, 13.868, 20.656], [16.152, 13.232, 21.457], [12.915, 15.584, 21.419], [9.992, 16.931, 21.115], [15.863, 16.405, 20.474], [13.019, 18.797, 20.018], [10.398, 20.541, 20.222], [15.715, 19.49, 21.299], [13.411, 22.359, 21.427], [13.623, 5.86, 20.477], [14.386, 8.242, 23.68], [8.579, 9.494, 23.633], [14.889, 11.511, 23.706], [11.902, 10.502, 23.406], [9.423, 12.412, 23.586], [15.134, 15.002, 23.678], [12.344, 13.583, 23.678], [9.573, 15.546, 23.75], [15.831, 17.91, 23.826], [12.22, 17.494, 23.604], [9.687, 19.307, 23.092], [16.347, 21.766, 23.657], [13.518, 20.203, 23.639], [10.965, 21.98, 23.742], [10.957, 7.518, 23.797], [15.115, 5.602, 26.327], [9.462, 6.705, 26.327], [15.7, 8.91, 26.327], [12.581, 7.808, 26.327], [10.047, 10.013, 26.327], [16.284, 12.218, 26.327], [13.166, 11.116, 26.327], [10.632, 13.321, 26.327], [16.869, 15.526, 26.327], [13.75, 14.424, 26.327], [11.216, 16.629, 26.327], [17.454, 18.834, 26.327], [14.335, 17.732, 26.327], [11.801, 19.937, 26.327], [14.92, 21.04, 26.327], [7.515, 7.251, 29.026], [10.634, 8.354, 29.026], [8.1, 10.559, 29.026], [13.752, 9.456, 29.026], [11.218, 11.662, 29.026], [8.684, 13.867, 29.026], [14.337, 12.764, 29.026], [11.803, 14.97, 29.026], [9.269, 17.175, 29.026], [14.922, 16.073, 29.026], [12.388, 18.278, 29.026], [9.854, 20.483, 29.026], [15.507, 19.38, 29.026], [12.973, 21.586, 29.026], [13.168, 6.149, 29.026]]}, "work_of_adhesion_is_capped": "The calculated work to part is larger than the metal's own work of cohesion, so the work of adhesion is the latter. The work to part is the interface's, and a margin of under about 0.1 J/m² doesn't settle which would break first.", "notes_on_the_results": {"known_limit": "The size of a negative barrier is unsure. Such a value says only that this method finds no barrier, with r²SCAN+rVV10's Fermi level above even HSE06's bulk conduction edge. Electrons can then enter the ceramic and bend its bands over 1 to 3 nm, so the value depends on the depth at which it's read, which here is the middle of a thin slab. On TiO₂ and titanates, and less so on NaTaO₃ and WO₃, a negative value may come more from the line-up than from bending, as it depends on which atoms place the edge. Which atoms place the edge correctly wasn't established.", "warnings": ["The first layer's atoms have moved sideways against one another by 0.9 Å in rms, so that layer has turned or rearranged under the rest of the film, and the results are for that structure. In PET-MAD this placing takes 1.09 J/m² to part, against a median of 1.04 for all 16."]}, "run_times": ["search of a film's placings with PET-MAD (220 atoms): 329 s on 16 vCPUs (AMD EPYC).", "r²SCAN+rVV10 relaxation of a slab (220 atoms): 541 s on 60 vCPUs (AMD EPYC).", "r²SCAN+rVV10 relaxation of a slab, 4 runs (60 to 160 atoms): 75 to 1,149 s each on 16 vCPUs (AMD EPYC).", "r²SCAN+rVV10 levels of a slab (220 atoms): 97 s on 60 vCPUs (AMD EPYC)."]}